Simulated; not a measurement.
{"formula": "FeAl2", "space_group": "Cmcm", "property": "magnetic ground state among collinear orders", "method": {"name": "r²SCAN", "program": "dft", "known_error": "On metals of V to Ni other than oxides and halides in our tests, it told rightly whether a magnet has a net moment or is an antiferromagnet in 82 of 96, made strong magnets' net moments 14% too large on average, and gave moments to 13 of 22 that have no magnetic order. Its competing phases and elements may have used any of our builds. Put on one zero, their energies agreed within 0.13 meV per atom in nine of ten, but about one magnetic run in fifty ended in another state."}, "notes": ["The moments are spins alone, and a site's is that within a sphere whose radius is about 0.4 of its atom's shortest bond.", "A label such as Al1 counts that element's sites, in the structure's order.", "Moments that are too large can reverse the polarisation's sign, as they do in iron.", "r²SCAN puts the magnetic metals Cr, Fe and Co too low in energy beside many of their compounds, so one that has been made can seem unstable, most of all where that element is among its competing phases.", "In our tests r²SCAN made most magnetic metals' net moments too large, a few by over half. A weak moment can be several times too large, and even a large one may not be real."], "caution": "Some of these results are doubtful; see the notes after them.", "values": {"magnetic_order": "ferromagnetic", "kind_of_order_is_decided_in_this_method": true, "net_moment_μB_per_formula_unit": 1.62, "magnetisation_T": 0.48, "site_moments_μB": {"Fe": 1.84, "Al1": -0.05, "Al2": -0.06}, "spin_polarisation_at_fermi_level_percent": -15, "list_of_orders": [{"order": "parallel spins", "energy_meV_per_magnetic_atom": 0}, {"order": "spins opposed in all of the Fe–Fe pairs at 2.98 Å, none at 3.44 Å, half at 4.55 Å and all at 6.26 Å", "energy_meV_per_magnetic_atom": 7.2}, {"order": "spins opposed in none of the Fe–Fe pairs at 2.98 Å, none at 3.44 Å, half at 4.55 Å and all at 6.26 Å", "energy_meV_per_magnetic_atom": 30}, {"order": "spins opposed in all of the Fe–Fe pairs at 2.98 Å, none at 3.44 Å, all at 4.55 Å and none at 6.26 Å", "energy_meV_per_magnetic_atom": 32}]}, "structure": {"cell": {"a": 3.44, "b": 12.038, "c": 3.838}, "sites": [["Fe", "4c", 0, 0.0948, 0.25], ["Al", "4c", 0, 0.4281, 0.25], ["Al", "4c", 0, 0.7474, 0.25]], "relaxed_in": "r²SCAN", "starting_structure": "a calculated one from the Alexandria database"}, "ground_state": {"method": "r²SCAN", "program": "dft", "energy_above_hull_meV_per_atom": 57}, "notes_on_the_results": {"notes": ["By their coarse meshes of k-points, the list's energies can be several meV off.", "The polarisation is averaged over about 0.1 eV, and is negative since it favours the minority spin.", "The crystal lies 57 meV per atom above another structure of this formula, one built by analogy with a form of RuAl₂, in space group I4/mmm.", "This is the lowest state found from 31 collinear starts. The list's distances and energies, per Fe, are from rougher runs with fewer k-points, on one structure close to the final one. With the two compared states relaxed and with the full k-points, the best other state lies 6.8 meV per Fe higher. The list leaves out further states, from +32 up."]}}